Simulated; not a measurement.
{"formula": "RbNb4Br11", "space_group": "Pmma", "property": "surface energy and band edges", "of": {"face": "(1 0 1)", "terminations": ["Br, with RbBr2 (out of RbNbBr2) at 0.43 Å, Br at 0.54 Å, Br at 0.93 Å and Nb at 1.88 Å beneath it as cut", "2 Br, with Nb (out of RbNbBr2) at 0.93 Å, 2 Br at 1.11 Å and Br at 1.69 Å beneath it as cut"]}, "method": {"name": "r²SCAN+rVV10 on a slab", "program": "dft"}, "notes": ["The cut isn't flat, but goes round some atoms.", "The cut breaks 6.8 Rb–Br (3.59 to 4.07 Å) and 2.3 Nb–Br (2.73 to 2.79 Å) bonds per nm², for the two new faces together.", "The slab's two sides differ, so its energy and stress are their means, and any pair of numbers is in the order of the terminations.", "The slab is bare and stoichiometric. A learned potential (PET-OMat) chose its cut."], "caution": "Some of these results are doubtful; see the notes after them.", "structure": {"cell": {"a": 16.929, "b": 7.262, "c": 6.933}, "sites": [["Rb", "2e", 0.25, 0, 0.499], ["Nb", "4g", 0, 0.2925, 0], ["Nb", "4j", 0.1392, 0.5, 0.1193], ["Br", "2f", 0.25, 0.5, 0.4174], ["Br", "4i", 0.0848, 0, 0.8563], ["Br", "4j", 0.0862, 0.5, 0.7732], ["Br", "4k", 0.25, 0.2616, 0.9802], ["Br", "8l", 0.0796, 0.2431, 0.3237]], "relaxed_in": "r²SCAN+rVV10", "starting_structure": "a calculated one from the Materials Project", "slab": {"atoms": 96, "thickness_A": 19.2, "surface_cell": {"a": 7.26, "b": 18.29, "gamma": 90.0}}}, "values": {"mean_surface_energy_J_per_m2": null, "ionisation_energy_eV": null, "electron_affinity_eV": null}, "ground_state": {"method": "r²SCAN+rVV10", "program": "dft", "energy_above_hull_meV_per_atom": 3, "magnetic_order": "none"}, "notes_on_the_results": {"notes": ["As cut, the slab seems to have an electric field inside, from a polar cut or from charge that passes between its sides, and it wasn't relaxed. Another termination of this face needn't have one. Such a field tilts a slab's levels, and makes its energy depend on its thickness. So its figures are unreliable, and none is given as a value.", "The remaining notes are on the crystal's structure and ground state.", "In r²SCAN+rVV10, a gap as narrow as this crystal's is often half the real one, or less."], "on_the_method": {"known_error": "None applies, since it gives no value."}}, "run_times": {"this_property": ["The learned potential PET-OMat, first guess at the structure, which DFT may not use (32 atoms): 7 s on 4 vCPUs (Intel Xeon).", "The learned potential PET-OMat, screening and relaxations of candidate slabs, 4 runs: from 7 s (at most 128 atoms) to 7.5 min (at most 128 atoms, 13 faces) on 16 vCPUs, summing to 17 min.", "r²SCAN+rVV10 relaxation in a fixed cell, 4 runs (cell with vacuum): from 54 s (96 atoms, 8 k-points, 5 steps) to 2.7 min (192 atoms, 2 k-points, 6 steps) on 16 vCPUs, summing to 6.4 min.", "r²SCAN+rVV10 relaxation in a fixed cell (288 atoms, 2 k-points, cell with vacuum, 7 steps): 7.9 min on 32 vCPUs (Intel Xeon).", "r²SCAN+rVV10 single point, 12 runs: from 20 s (64 atoms, 3 k-points, cell with vacuum) to 6.2 min (96 atoms, 24 k-points, cell with vacuum) on 16 vCPUs, summing to 20 min.", "r²SCAN+rVV10 single point (288 atoms, 4 k-points, cell with vacuum): 3.6 min on 32 vCPUs (AMD EPYC).", "r²SCAN+rVV10 single point with band energies, 3 runs: from 10 s (32 atoms, 24 k-points, bands at 1 k-point) to 2.0 min (96 atoms, 8 k-points, bands at 14 k-points, cell with vacuum) on 16 vCPUs, summing to 2.5 min.", "r²SCAN+rVV10 single point with band energies (288 atoms, 4 k-points, bands at 9 k-points, cell with vacuum): 14 min on 32 vCPUs (AMD EPYC).", "HSE06 single point with band energies (32 atoms, 12 k-points, bands at 2 k-points): 25 s on 32 vCPUs (AMD EPYC).", "HSE06 single point (64 atoms, 3 k-points, cell with vacuum): 2.7 min on 16 vCPUs (Intel Xeon).", "Together these used 27 vCPU-hours.", "These runs were for 4 cuts of its faces together."]}}